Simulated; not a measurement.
{"step": "Al(EtCp)Cl* → Al(EtCp)* + Cl*", "abbreviations": {"EtCp": "ethylcyclopentadienyl, C7H9"}, "face": "IrAl(110)", "about": "Part of a network of reactions for the thermal atomic layer deposition of IrAl on itself. The slab was cut from the crystal at rev-vdW-DF2's lattice (a = 3.006 Å), and is 6.5 Å thick, with its lowest 50% of atoms held and Al and Ir outermost. In rev-vdW-DF2 it had the lowest surface energy, by only 1 to 3%, of 8 endings of 5 low-index faces that aren't polar, each in its smallest cell, at chemical potentials midway between those of the film's equilibria with its two neighbouring solids. In rev-vdW-DF2's tests of this slab with Cl, CO and an adatom, a finer k-mesh than the energies' moved an energy of adsorption by up to 0.04 eV (2.2%), a wider cell (where the site was the same) by 0.02 eV (1.0%), and more held layers by 0.08 eV (4.1%), where the percentages are of those energies' mean size.", "method": "Plane-wave PAW DFT in our DFT code. rev-vdW-DF2 made the structures and vibrations, from starts that learned potentials proposed, and r²SCAN+rVV10, optB88-vdW and RPBE are single points on those structures. optB88-vdW is close kin to rev-vdW-DF2, so their agreement shows little, and RPBE has no dispersion, so it binds large fragments too weakly. A star marks what is adsorbed. Each fragment is alone in its cell on a clean face, where a film that grows is crowded and rough. Energies are electronic, with no zero-point energy unless they say so. The slab is Al32Ir32, with its lowest 32 atoms held, in a cell of 1.02 nm² by 25 Å, with a dipole correction. Its k-mesh is 2×2 shifted for structures and 3×3 for energies, which are extrapolated from a Gaussian smearing of 0.2 eV. Each energy had a search for lower electronic states. rev-vdW-DF2's also tested for a magnet, and the other methods have spin only where it found one. Wavenumbers are with the slab held still, so by the reduced mass the stretch of a bond to one of its atoms is too low, by up to about half where that atom is much the lighter. Reactants and products are each at their lowest found, and apart, from runs that aren't among those timed here. Atoms count as bonded within 1.22 times the sum of their covalent radii plus 0.1 Å, and hollows of different stacking aren't told apart.", "search": "The learned potential PET-MAD began 18 scans and 40 guesses with the bonds half made, and refined the lowest, which it also tried at 24 other places. Another learned potential climbed from 32 copies of the lowest tops. DFT tried 3 of the lowest paths, and a lower one may exist. Moves between sites and conformers are taken to be faster than the step. One calculator jumped between all these structures, which is the likely cause of any warning on its trajectory's energy.", "known_errors": ["Against 15 barriers of small molecules on Ru, Rh, Ir and NiAl, derived from measurements (three are those of functionals that match molecular beams, one of them RPBE), the mean absolute error was 0.41 eV (46% of the mean size) in rev-vdW-DF2, 0.50 (55%) in r²SCAN+rVV10, 0.35 (39%) in optB88-vdW and 0.16 (18%) in RPBE. On average rev-vdW-DF2 put the 7 from the gas 0.56 eV (77%) too low, the 5 splittings on the surface 0.29 eV (31%) too low and the 3 recombinations 0.28 eV (22%) too high. In rev-vdW-DF2, 29 differences between them of over 0.2 eV (0.87 on average) were 58% off, and 86% had the right sign. So rev-vdW-DF2 missed our pass mark (0.2 eV and 25%, with differences under 50% off and 85% right in sign). RPBE met it. Trends between faces are barely tested. No measured case had a halogen, a precursor or a large ligand, or was on Mo or a silicide.", "In all 26 whole reactions that were checked against tabulated enthalpies (of metal halides, carbonyls and RuO₄), all four methods put the way from the gaseous precursor to the film too far uphill, by a mean 1.6 to 1.9 eV a molecule (47% to 57% of the mean size). Their spread doesn't show this error, and how it's shared among the steps is unknown.", "A random 162 steps were searched again on PET-MAD alone, about three times as hard and from another seed. In rev-vdW-DF2 its top was over 0.1 eV lower (about 14% of a typical barrier) in 24, and that much higher in 11. Only 10 of the lower ones were converged saddles that lead to the products, and those were at most 0.5 eV lower.", "As a test of the program alone, VASP made r²SCAN+rVV10 single points on the same structures for 1099 steps of smaller fragments without spin. Its barriers differed from our DFT code's by a mean 0.004 eV (0.6% of their mean size), and by at most 0.03."], "outcome": "The top is a saddle that was converged on DFT's forces, with a negative curvature along its mode. DFT relaxations from its two sides gave the structures before and after it. Those could stop at 0.05 eV/Å, so either may be a shelf and no true minimum.", "top_above_the_reactants_eV": {"rev-vdW-DF2": 1.2, "r²SCAN+rVV10": 1.34, "optB88-vdW": 1.19, "RPBE": 1.52, "range": "0.33 eV, 25% of their mean size (0.15 eV without RPBE)"}, "reaction_energy_eV": {"rev-vdW-DF2": 0.67, "r²SCAN+rVV10": 0.8, "optB88-vdW": 0.49, "RPBE": 0.15, "range": "0.65 eV, 123% of their mean size (0.31 eV without RPBE)", "signs": "agree"}, "rates": {"about": "By transition-state theory, at kT/h over the highest in free energy of the top and the two sides, with no tunnelling, diffusion or count of equivalent paths. Where two fragments meet, a constant is per site, and is to be multiplied by both coverages. The adsorbate's atoms vibrate harmonically on a rigid slab, with imaginary modes and those under 50 cm⁻¹ raised to that, which understates the entropy of what is loosely bound.", "°C": [200, 300, 400], "forward": {"rev-vdW-DF2_zero_point_change_to_the_top_eV": -0.04, "rev-vdW-DF2_prefactor_over_the_top_at_300_°C_per_s": "5.9e+11", "log10_rate_constant_per_s": {"rev-vdW-DF2": [-0.6, 1.5, 3.1], "r²SCAN+rVV10": [-2.1, 0.4, 2.1], "optB88-vdW": [-0.5, 1.7, 3.2], "RPBE": [-4.0, -1.2, 0.7], "range": [3.5, 2.9, 2.5], "range_without_RPBE": [1.6, 1.3, 1.1]}}, "backward": {"rev-vdW-DF2_zero_point_change_to_the_top_eV": -0.07, "rev-vdW-DF2_prefactor_over_the_top_at_300_°C_per_s": "1.8e+10", "log10_rate_constant_per_s": {"rev-vdW-DF2": [5.3, 6.1, 6.7], "r²SCAN+rVV10": [5.3, 6.1, 6.7], "optB88-vdW": [3.6, 4.8, 5.6], "RPBE": [-3.5, -1.1, 0.5], "range": [8.8, 7.2, 6.2], "range_without_RPBE": [1.7, 1.3, 1.1]}}}, "in_rev-vdW-DF2": {"apart": {"Al(EtCp)Cl*": "Al to 2 Al and 2 Ir; C to 1 Ir (×4); C to 1 Al", "Al(EtCp)*": "Al to 2 Al and 2 Ir", "Cl*": "Cl to 2 Al and 1 Ir"}, "along_the_path": {"before": {"eV_against_the_top_on_the_structures_mesh": -1.25, "parting_Al1–Cl18_Å": 2.14, "bonded": "Al to 2 Al and 2 Ir; C to 1 Ir (×4); C to 1 Al"}, "top": {"eV_against_the_top_on_the_structures_mesh": 0.0, "parting_Al1–Cl18_Å": 3.31, "bonded": "Al to 2 Al and 2 Ir; C to 1 Ir (×4); Cl to 1 Al"}, "after": {"eV_against_the_top_on_the_structures_mesh": -0.27, "parting_Al1–Cl18_Å": 3.98, "bonded": "Al to 1 Al and 2 Ir; C to 1 Ir (×4); Cl to 1 Al and 1 Ir"}}, "at_the_top": {"bonds_to_the_slab_Å": {"Al1–Ir(s)": [2.45, 2.46], "Al1–Al(s)": [2.56, 3.06], "C9–Ir(s)": [2.32], "C12–Ir(s)": [2.25], "C14–Ir(s)": [2.2], "C16–Ir(s)": [2.21], "Cl18–Al(s)": [2.31]}, "own_bonds_Å": {"C2–C6": 1.52, "C6–C9": 1.52, "Al1–C10": 2.1, "C9–C10": 1.54, "C10–C12": 1.53, "C12–C14": 1.45, "C9–C16": 1.45, "C14–C16": 1.5}, "bader_charge_e": 0.04, "bader_charges_e": {"Al1": 1.77, "C2": 0.02, "C6": 0.05, "C9": -0.09, "C10": -0.61, "C12": -0.13, "C14": -0.15, "C16": -0.15, "Cl18": -0.78}, "work_function_eV": {"clean": 5.22, "with_it": 4.15}, "d_band_centre_of_the_bonded_atoms_when_clean_eV": -1.69, "largest_move_of_a_slab_atom_Å": 0.31, "wavenumbers_cm-1": "84i 80 100 114 150 155 179 213 222 234 257 284 314 353 365 422 454 551 592 615 731 753 812 862 870 910 931 961 967 985 1020 1036 1049 1092 1148 1171 1243 1257 1282 1314 1335 1343 1388 1421 1428 2734 2831 2867 2887 2969 3018 3040 3047 3057", "structure_Å": "Al1 0.00 0.00 1.68; C2 0.78 -4.93 3.02; H3 0.07 -5.35 3.74; H4 0.55 -5.39 2.03; H5 1.79 -5.27 3.30; C6 0.67 -3.42 2.96; H7 -0.36 -3.12 2.67; H8 0.78 -3.03 3.99; C9 1.67 -2.64 2.13; C10 1.64 -1.12 2.36; H11 1.56 -0.99 3.47; C12 3.06 -0.66 2.01; H13 3.43 0.26 2.46; C14 3.93 -1.82 1.94; H15 4.91 -1.84 2.42; C16 3.06 -3.05 1.97; H17 3.44 -3.96 2.44; Cl18 -2.88 1.45 2.41; Al(s) -2.18 1.56 0.21; Al(s) 1.31 -0.92 -0.31; Ir(s) -1.31 -0.91 -0.20; Ir(s) 0.42 1.55 -0.18; Ir(s) 2.16 -3.31 -0.04; Ir(s) 3.86 -0.93 -0.07"}}, "doubts": ["Some of these results are doubtful; see the notes after them."], "notes_on_the_results": {"doubts": ["Al(EtCp)Cl* has a ring that lies on the slab, and holds its Al by only one carbon, so it's well on the way to splitting."]}, "run_times": ["a search for a fragment's poses with the learned potential PET-MAD (82 atoms): 894 s on 16 vCPUs (Intel Xeon).", "a search for a step's saddles with the learned potential PET-MAD (82 atoms): 1,857 s on 16 vCPUs (Intel Xeon).", "rev-vdW-DF2 search for a saddle and its ends in our DFT code, with the learned potential PET-MAD choosing the steps (82 atoms): 741 s on 16 vCPUs (AMD EPYC).", "rev-vdW-DF2 relaxation of a slab in our DFT code (64 atoms): 18 s on 16 vCPUs (AMD EPYC).", "rev-vdW-DF2 single point on a slab in our DFT code, with a search for lower electronic states, 3 runs (64 to 82 atoms): 13 to 247 s each on 16 vCPUs (AMD EPYC).", "r²SCAN+rVV10 single point on a slab in our DFT code, with a search for lower electronic states, 2 runs (64 to 82 atoms): 79 to 92 s each on 16 vCPUs (AMD EPYC).", "optB88-vdW single point on a slab in our DFT code, with a search for lower electronic states, 2 runs (64 to 82 atoms): 30 to 99 s each on 16 vCPUs (AMD EPYC, Intel Xeon).", "RPBE single point on a slab in our DFT code, with a search for lower electronic states, 2 runs (64 to 82 atoms): 19 to 156 s each on 16 vCPUs (AMD EPYC, Intel Xeon).", "searches for saddles and their ends with a learned potential, and not DFT (82 atoms): 13 s on one shared H100.", "rev-vdW-DF2 force constants of an adsorbate by finite differences in our DFT code, 3 runs (82 atoms): 380 to 587 s each on 16 vCPUs (AMD EPYC, Intel Xeon)."]}